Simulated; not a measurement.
{"reaction": "GaMe2(NEtMe) → GaMe2 + NEtMe", "what": "Loss of NEtMe from (ethylmethylamido)dimethylgallium as a radical, in the gas", "ligands": {"Me": "methyl", "NEtMe": "ethylmethylamido"}, "about": "Each species is calculated as one uncharged molecule in vacuum, in its lowest form found, whatever its form in a real solid, liquid or vapour. Molecules are chosen to fill series, and some have never been made.", "series": ["Loss of NEtMe from MMe2(NEtMe) as a radical, in the gas", "Loss of X from GaMe2X as a radical, in the gas", "Loss of NEtMe from Ga(NEtMe)Z2 as a radical, in the gas"], "method": {"program": "The DFT code, in Gaussian basis sets, with all electrons and scalar relativity (X2C).", "structures": "Shapes, conformers and spins were searched with the learned potential OrbMol-v2. The lowest few of each spin were then relaxed in PBE0-D3(BJ), which also gave the harmonic vibrations. That used x2c-TZVPPall on C and H, and the energies' basis on other atoms.", "energies": "Single points on those structures, each with a search for lower electronic states, in x2c-TZVPPall (quadruple zeta from K on) with added diffuse functions, and with no counterpoise correction. Open shells are unrestricted, and so is a singlet where that lowers it. Each species has the spin that is lowest in ωB97M-V, which is the main method. ωB97M(2) is a double hybrid.", "CCSD(T)": "On restricted Hartree–Fock orbitals, in x2c-TZVPPall, plus MP2's change on going to x2c-QZVPPall with added diffuse functions. Hf to Hg instead have cc-pwCVTZ-PP and cc-pwCVQZ-PP, with core potentials. The valence is correlated, with any shells just under it, and the rest is frozen. It isn't extrapolated to a complete basis.", "thermal_terms": "An ideal gas at 1 bar, of rigid rotors with PBE0-D3(BJ)'s unscaled harmonic vibrations. The entropy of modes under about 100 cm⁻¹ is damped by Grimme's formula. Only one conformer counts, so entropies and free energies of floppy molecules are rough. All the methods share these terms, and the spin–orbit shift.", "charges_and_bond_orders": "Intrinsic charges and spin populations come from the DFT code's own form of intrinsic atomic orbitals, and bond orders are Wiberg–Mayer indices in similar orbitals.", "spin_orbit_coupling": "Only degenerate radicals' first-order lowering is counted, from their PBE0 orbitals, or for a free atom from the DFT code's built-in PBE atom."}, "check_against_measurements": "This reaction counts as unchecked, as the check had too few cases like it. On 36 measured main-group bond enthalpies (nearly all to H, halogens or alkyls, and none of them to Ga or In), ωB97M-V is off by a mean of 10 kJ/mol (3.1%), and passes the marks that were set beforehand.", "check_of_the_search": "Of 139 random reactions that were searched again, with 2.5 times the effort and other random starts, 0 of 263 species and 2 of 32 saddles came out over 4 kJ/mol lower. The largest fall in a barrier was 41 kJ/mol (13%). The reaction enthalpies moved by a mean of 0.1 kJ/mol (0.04%). That leaves out 1 whose repeat hadn't ended.", "products_less_reactants": {"enthalpy_at_298_K_kJ_per_mol": {"ωB97M-V": 330.3, "PBE0-D3(BJ)": 317.3, "r²SCAN-D4": 308.0, "ωB97M(2)": 342.2, "CCSD(T)": 345.8}, "agreement": "The 5 values agree on its sign. They span 38 kJ/mol, or 11% of ωB97M-V's.", "its_parts_kJ_per_mol": {"ωB97M-V electronic energy": 344.9, "spin–orbit shift": 0.0, "PBE0-D3(BJ) zero-point energy": -16.9, "heating to 298 K": 2.4}, "PBE0-D3(BJ)_entropy_at_298_K_J_per_mol_K": 188, "ωB97M-V_Gibbs_energy_at_1_bar_kJ_per_mol": {"298 K": 274, "500 K": 236, "700 K": 198}, "D3(BJ)_dispersion's_part_of_PBE0's_value_kJ_per_mol": 12.8}, "the_broken_bond_in_PBE0-D3(BJ)": {"ligand": "NEtMe", "distances_Å": {"Ga–N": 1.825}, "bond_order": 1.0, "relaxed_force_constant_N_per_m": 348, "ligand's_intrinsic_charge_e": -0.29, "ligand's_Bader_charge_e": -0.55, "electronic_energy_to_part_the_unrelaxed_fragments_kJ_per_mol": 343, "their_relaxation_afterwards_kJ_per_mol": {"the rest": -4, "the ligand": -9}}, "ceilings_on_the_rate": {"method": "A rough ceiling, as no path was searched: the equilibrium constant, times the rate at which the two products would rejoin if every collision of hard spheres 5 Å across did so, and at most kT/h. A barrier to rejoining, a change of spin or the need to line up makes the real rate lower, perhaps by powers of ten. It's the forward rate alone, in the high-pressure limit, so a small molecule at a reactor's pressure can be far slower, and a surface far faster. The rates aren't checked against measurements, and an error of 10 kJ/mol changes one 8-fold at 300 °C. The methods share their entropies, whose error can be tenfold too, and isn't in the spread.", "200 °C": {"log10_of_the_rate_per_s": {"ωB97M-V": -16.8, "PBE0-D3(BJ)": -15.3, "r²SCAN-D4": -14.3, "ωB97M(2)": -18.1, "CCSD(T)": -18.5}, "spread_across_methods_in_powers_of_ten": 4.2, "in_ωB97M-V": {"set_by": "the products' parting", "ΔH_kJ_per_mol": 329, "log10_of_the_prefactor_of_exp(−ΔH/RT)_per_s": 19.6}}, "300 °C": {"log10_of_the_rate_per_s": {"ωB97M-V": -10.4, "PBE0-D3(BJ)": -9.3, "r²SCAN-D4": -8.4, "ωB97M(2)": -11.5, "CCSD(T)": -11.9}, "spread_across_methods_in_powers_of_ten": 3.4, "in_ωB97M-V": {"set_by": "the products' parting", "ΔH_kJ_per_mol": 328, "log10_of_the_prefactor_of_exp(−ΔH/RT)_per_s": 19.5}}, "400 °C": {"log10_of_the_rate_per_s": {"ωB97M-V": -6.0, "PBE0-D3(BJ)": -5.0, "r²SCAN-D4": -4.3, "ωB97M(2)": -6.9, "CCSD(T)": -7.2}, "spread_across_methods_in_powers_of_ten": 2.9, "in_ωB97M-V": {"set_by": "the products' parting", "ΔH_kJ_per_mol": 327, "log10_of_the_prefactor_of_exp(−ΔH/RT)_per_s": 19.4}}}, "species": [{"species": "GaMe2(NEtMe)", "name": "(ethylmethylamido)dimethylgallium", "formula": "C5H14GaN", "spin": "singlet", "starts_relaxed": {"by the learned potential": 32, "by DFT, until clearly higher": 2}, "in_PBE0-D3(BJ)": {"bonds_to_the_centre": [{"ligand": "Me", "count": 2, "distances_Å": {"Ga–C": 1.956}, "bond_order": 0.89, "relaxed_force_constant_N_per_m": 234, "ligand's_intrinsic_charge_e": -0.3}, {"ligand": "NEtMe", "count": 1, "distances_Å": {"Ga–N": 1.825}, "bond_order": 1.0, "relaxed_force_constant_N_per_m": 348, "ligand's_intrinsic_charge_e": -0.29}], "angles_degrees": {"C–Ga–C": [128], "C–Ga–N": [116]}, "centre's_charge_e": {"intrinsic": 0.89, "Bader": 1.4}, "dipole_moment_D": 0.09, "highest_filled_level_eV": -5.98, "orbital_gap_eV": 5.65, "zero_point_energy_kJ_per_mol": 477.7, "entropy_at_298_K_J_per_mol_K": 449, "strongest_harmonic_infrared_bands_[cm⁻¹,km/mol]": [[598, 76], [768, 66], [1042, 82], [2974, 194], [3121, 69]], "atoms_Å": "Ga 0.000 0.000 0.000; C -1.634 1.010 -0.369; H -2.467 0.660 0.241; H -1.483 2.072 -0.165; H -1.916 0.916 -1.420; C 0.256 -1.429 1.312; H 0.942 -1.106 2.099; H 0.689 -2.315 0.844; H -0.687 -1.713 1.780; C 3.104 -1.139 -1.989; C 2.741 -0.210 -0.838; N 1.467 0.454 -0.986; C 1.452 1.484 -1.992; H 4.075 -1.609 -1.815; H 2.355 -1.926 -2.094; H 3.163 -0.602 -2.937; H 3.536 0.543 -0.721; H 2.730 -0.788 0.091; H 2.227 2.240 -1.802; H 1.620 1.097 -3.005; H 0.488 1.995 -1.998"}}, {"species": "GaMe2", "name": "dimethylgallium", "formula": "C2H6Ga", "spin": "doublet", "⟨S²⟩_in_ωB97M-V": 0.752, "starts_relaxed": {"by the learned potential": 16, "by DFT, until clearly higher": 1}, "in_PBE0-D3(BJ)": {"bonds_to_the_centre": [{"ligand": "Me", "count": 2, "distances_Å": {"Ga–C": 1.987}, "bond_order": 0.91, "relaxed_force_constant_N_per_m": 194, "ligand's_intrinsic_charge_e": -0.29}], "angles_degrees": {"C–Ga–C": [119]}, "centre's_charge_e": {"intrinsic": 0.59, "Bader": 0.81}, "centre's_intrinsic_spin_population": 0.76, "dipole_moment_D": 0.6, "highest_filled_level_eV": -4.92, "orbital_gap_eV": 3.0, "zero_point_energy_kJ_per_mol": 183.1, "entropy_at_298_K_J_per_mol_K": 323, "strongest_harmonic_infrared_bands_[cm⁻¹,km/mol]": [[501, 15], [542, 47], [774, 46], [3034, 21], [3117, 23]], "atoms_Å": "Ga 0.000 0.000 0.000; C -1.288 1.513 0.033; H -2.284 1.221 0.361; H -0.901 2.288 0.702; H -1.352 1.936 -0.973; C 1.880 0.365 -0.533; H 2.501 -0.528 -0.547; H 2.306 1.087 0.170; H 1.880 0.819 -1.527"}}, {"species": "NEtMe", "name": "ethylmethylaminyl radical", "formula": "C3H8N", "smiles": "CC[N]C", "spin": "doublet", "⟨S²⟩_in_ωB97M-V": 0.754}], "run_times": ["search over shapes, conformers and spins, with the learned potential OrbMol-v2, 3 runs (9 to 21 atoms): 22 to 104 s each on 4 vCPUs (AMD EPYC, Intel Xeon).", "PBE0-D3(BJ) relaxations and vibrations, in the DFT code (21 atoms): 196 s on 8 vCPUs (AMD EPYC).", "single points in four functionals, with PBE0's charges and bond orders, in the DFT code (21 atoms): 119 s on 8 vCPUs (AMD EPYC).", "PBE0-D3(BJ) relaxations and vibrations, in the DFT code, 2 runs (9 to 12 atoms): 32 to 87 s each on 4 vCPUs (AMD EPYC).", "single points in four functionals, with PBE0's charges and bond orders, in the DFT code, 2 runs (9 to 12 atoms): 47 to 61 s each on 4 vCPUs (AMD EPYC).", "CCSD(T) in a triple-zeta basis, and MP2 in a quadruple-zeta one, in the DFT code (21 atoms): 463 s on 16 vCPUs (AMD EPYC).", "CCSD(T) in a triple-zeta basis, and MP2 in a quadruple-zeta one, in the DFT code, 2 runs (9 to 12 atoms): 42 to 94 s each on 8 vCPUs (AMD EPYC).", "PBE0-D3(BJ) single points of the two unrelaxed fragments, in the DFT code (9 atoms): 9 s on 4 vCPUs (AMD EPYC)."]}